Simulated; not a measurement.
{"formula": "Mg2FeSbO6", "space_group": "R3", "property": "effective masses", "method": {"name": "r²SCAN+U without spin–orbit coupling or phonons, as the bare bands' conductivity masses, averaged over each edge's carriers at 300 K", "program": "The DFT code and BoltzTraP2 26.3.1"}, "notes": ["A carrier's mass is the harmonic mean over directions.", "The distance to the next band is the least at one k-point, among the states within 0.1 eV of the edge.", "The masses are averaged over magnetic domains.", "The moments are held in their order, which a real crystal may have lost at 300 K. Another order, even of nearly the same energy, can halve or double a heavy mass.", "These masses can depend strongly on the U, and with the same U two codes differed by a quarter in one of our tests. Real carriers in such a crystal may hop as small polarons, which are left out.", "The remaining notes are on the crystal's structure and ground state.", "In our tests on oxides, the gap in r²SCAN with a U missed measured ones by 0.5 eV on average, and was about as often too wide as too narrow.", "r²SCAN+U can choose the wrong magnetic order, or give one to a crystal that really has none."], "caution": "Some of these results are doubtful; see the notes after them.", "values": {"electron_mass_mₑ": 6.5, "electron_masses_by_direction_mₑ": {"in the ab plane": 6.1, "along c": 7.2}, "electron_density_of_states_mass_mₑ": 5.9, "effective_density_of_conduction_states_at_300_K_per_cm3": 3.6e+20, "distance_to_the_next_conduction_band_of_its_spin_eV": 0.09, "hole_mass_mₑ": 5.6, "hole_masses_by_direction_mₑ": {"in the ab plane": 5.8, "along c": 5.2}, "hole_density_of_states_mass_mₑ": 7.6, "effective_density_of_valence_states_at_300_K_per_cm3": 5.2e+20, "distance_to_the_next_valence_band_of_its_spin_eV": 0.02}, "structure": {"cell": {"a": 5.149, "c": 13.812}, "sites": [["Mg", "3a", 0, 0, 0], ["Mg", "3a", 0, 0, 0.4956], ["Fe", "3a", 0, 0, 0.2104], ["Sb", "3a", 0, 0, 0.7038], ["O", "9b", 0.0385, 0.3514, 0.7719], ["O", "9b", 0.042, 0.6814, 0.2741]], "relaxed_in": "r²SCAN+U (U = 2.5 eV on Fe)", "starting_structure": "a calculated one from the Alexandria database"}, "ground_state": {"method": "r²SCAN+U", "program": "dft", "energy_above_hull_meV_per_atom": 16, "magnetic_order": "antiferromagnetic"}, "notes_on_the_results": {"notes": ["The magnetic cell is twice as large as the crystal's primitive cell. That folds the bands, so the next band can be the same one, brought from another wavevector."], "on_the_method": {"known_error": "We have no test on magnets or on bands as narrow as its electrons' and holes', whose masses depend strongly on the functional and the U, and whose real carriers often hop as small polarons."}}, "run_times": {"this_property": ["r²SCAN+U single point with band energies, 5 runs (20 atoms, 216 k-points, spin-polarised): from 53 s (bands at 40 k-points) to 3.0 min (bands at 320 k-points) on 16 vCPUs, summing to 9.0 min.", "BoltzTraP2, band interpolation and Boltzmann transport (20 atoms, 10 bands, 439 irreducible k-points): 14 s on 4 vCPUs (AMD EPYC).", "Together these used 2.4 vCPU-hours."]}}